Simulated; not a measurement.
{"formula": "Bi2Fe4O9", "space_group": "Pbam", "property": "relaxed structure and ground state", "method": {"name": "r²SCAN+U (U = 2.5 eV on Fe)", "program": "dft", "spin_orbit_shift_from": {"band gap": "r²SCAN+U+SOC", "formation energy": "r²SCAN+U+SOC"}, "in_general": "The crystal is relaxed with density functional theory in a plane-wave PAW code, using r²SCAN+U, with spin. That is r²SCAN, a meta-GGA functional, with Dudarev's U of 1.4 eV on Ti, 1 eV on V, 1 eV on Cr, 1.7 eV on Mn, 2.5 eV on Fe, 2.3 eV on Co, 2.4 eV on Ni, 2.7 eV on Mo and 3 eV on W. DFT starts from a learned potential's guess (PET-MAD or PET-OMat) where that lies near the starting structure, and from the starting structure too where the guess goes far. A few collinear magnetic orders are tried wherever a moment survives, and the relaxation keeps the starting symmetry unless such an order, or an order of the orbitals, lowers it. All this is at 0 K, for perfectly ordered crystals, without zero-point energy, spin–orbit coupling or long-range dispersion forces. Each U acts on the metal's d orbitals, made orthogonal to its neighbours' orbitals. Shinagawa et al. fitted the values to oxides' enthalpies and cathodes' voltages (2026, arXiv:2611.35542), and we refitted V's and Fe's to measured enthalpies, since theirs act on other orbitals and are too strong on these. With a U the d electrons can settle in several states. So where a magnetic ion's electrons have a choice of orbitals, or a magnet has little or no gap, the DFT code searches for the lowest state within the cell. Where its orbitals have less symmetry than the crystal, the atoms are free to follow. Bonding puts some charge into orbitals that are formally empty, most often under 0.4 of an electron for each orbital and spin, but up to about 0.75 in those that point at the anions around trivalent or tetravalent Mn or Ni. So a d shell's printed occupations add up to more than its ion's count, by about 0.3 for a divalent ion in an oxide, 1 for a trivalent one, 2 for a tetravalent one, and 2 to 4.5 where it is formally empty.", "caveats": ["The reference energies of O₂, F₂, Cl₂ and each metal with a U, and most values of U, were fitted to measured formation enthalpies, which may have included this crystal's.", "Iron's U was chosen here to suit measured enthalpies, one measured voltage and the measured band gap of Fe₂O₃."]}, "caution": "Some of these results are doubtful; see the notes after them.", "structure": {"cell": {"a": 8.036, "b": 8.462, "c": 6.036}, "sites": [["Bi", "4g", 0.1796, 0.3245, 0], ["Fe", "4e", 0, 0, 0.2592], ["Fe", "4h", 0.1474, 0.6638, 0.5], ["O", "2d", 0, 0.5, 0.5], ["O", "4g", 0.1503, 0.0692, 0], ["O", "4h", 0.134, 0.0931, 0.5], ["O", "8i", 0.1304, 0.7938, 0.2415]], "relaxed_in": "r²SCAN+U (U = 2.5 eV on Fe)", "starting_structure": "a measured one from the Crystallography Open Database", "before_relaxation": {"space_group": "Pbam", "cell": {"a": 7.905, "b": 8.428, "c": 6.005}, "sites": [["Bi", "4g", 0.1761, 0.3285, 0], ["Fe", "4e", 0, 0, 0.257], ["Fe", "4h", 0.149, 0.666, 0.5], ["O", "2d", 0, 0.5, 0.5], ["O", "4g", 0.143, 0.085, 0], ["O", "4h", 0.137, 0.082, 0.5], ["O", "8i", 0.127, 0.802, 0.243]]}}, "values": {"volume_Å3_per_atom": 13.68, "density_g_per_cm3": 6.35, "formation_energy_eV_per_atom": -1.592, "band_gap_eV": 2.6, "least_direct_gap_eV": 2.61, "formation_energy_with_spin_orbit_eV_per_atom": -1.536, "band_gap_with_spin_orbit_eV": 2.54, "magnetic_order": "antiferromagnetic", "net_spin_moment_μB_per_formula_unit": 0.0, "largest_atomic_spin_moment_μB": 3.95}, "measured": ["Measured at an unlisted temperature: a = 7.905 Å, b = 8.428 Å and c = 6.005 Å (Niizeki and Wachi, Zeitschrift für Kristallographie 127, 173, 1968; COD 9008148). The relaxed volume is 2.6% larger. In the measured cell, the relaxed fractional coordinates put every atom within 0.15 Å of its measured place."], "notes_on_the_results": {"notes": ["Relaxed Bi₂Fe₄O₉: space group Pbam, 30 atoms in the primitive cell, 13.68 Å³ per atom, 6.35 g/cm³", "Neighbours: Bi has 4 O (2 at 2.13, 1 at 2.17 and 1 at 2.48 Å) [BiO₄, all to one side, with angles of 73, 87, 88 and 153°]. Fe1 has 6 O (2 at 1.97, 2 at 2.04 and 2 at 2.06 Å) [FeO₆ octahedron, angles 81 to 97°]. Fe2 has 4 O (1 at 1.82, 1 at 1.86 and 2 at 1.91 Å) [FeO₄ tetrahedron, angles 105 to 113°]. O1 has 2 Fe at 1.82 Å (180° apart). O2 has 2 Fe at 2.06 Å and 2 Bi at 2.17 and 2.48 Å. O3 has 3 Fe (1 at 1.86 and 2 at 1.97 Å). O4 has 2 Fe at 1.91 and 2.04 Å and 1 Bi at 2.13 Å. The shortest Fe–Fe distance is 2.91 Å and Bi–Fe 3.36 Å.", "DFT ends in this structure both from the starting structure and from a learned potential's guess.", "Formation energy: −1.592 eV per atom, from rhombohedral Bi (space group R-3m), Fe's fitted energy and O₂'s fitted energy.", "Magnetism: antiferromagnetic, with no net moment. Spins are parallel out to 2.91 Å, and opposed in all of the Fe1–Fe1 pairs at 3.13 Å and in half of the Fe1–Fe2 pairs at 3.41 Å. The pairs that O bridges at over 140° are Fe–O–Fe at 3.65 Å (180°), all opposed. The moments within atomic spheres, whose radii are about 0.4 of each atom's shortest bond and so grow with it, are Fe1 ±3.95; Fe2 ±3.69; O3 ±0.06; O4 ±0.18 and ±0.02 μB.", "This is the lowest state found from 46 collinear starts. On the structure relaxed from parallel spins, rougher runs with fewer k-points give the states these energies in meV per Fe, by the share of pairs that are opposed: this order (none of Fe1–Fe1 at 2.95 Å, all at 3.11 Å, half of Fe1–Fe2 at 3.39 Å, all of Fe2–Fe2 at 3.70 Å and half at 4.27 Å), −179; none of Fe1–Fe1 at 2.95 Å, all at 3.11 Å, all of Fe1–Fe2 at 3.39 Å, none of Fe2–Fe2 at 3.70 Å and none at 4.27 Å, −150; none of Fe1–Fe1 at 2.95 Å, none at 3.11 Å, all of Fe1–Fe2 at 3.39 Å, none of Fe2–Fe2 at 3.70 Å and none at 4.27 Å, −144; parallel, 0. With each relaxed and with the full k-points, this state lies 191 meV per Fe below parallel spins. The list leaves out further states, from −137 up.", "By our own fit to the orders' energies, the couplings compete. So a non-collinear order, which this search leaves out, may be lower.", "This order shifts atoms by up to 0.01 Å, which is averaged out in the structure above. Before that averaging, Fe1 has 6 O at 1.97 to 2.07 Å.", "Occupations of the d shells' natural orbitals, out of 1 for each spin, with U = 2.5 eV on Fe: Fe1, majority 1.00 × 3, 0.99 × 2 and minority 0.28, 0.25, 0.10, 0.09, 0.08; Fe2, majority 0.99 × 5 and minority 0.23, 0.21, 0.20, 0.12 × 2.", "Band gap (r²SCAN+U): 2.60 eV, indirect. The least direct gap is 2.61 eV. That is in the zone of the magnetic cell, which is twice as large as the crystal's primitive cell and folds its bands.", "Band gap in r²SCAN+U, with spin–orbit coupling: 2.54 eV, against 2.60 eV without it.", "Spin moments in μB with the coupling (and without it, on the same k-mesh), given without their signs, and started from the ground state's own along c: Fe 3.68 to 3.95 (3.68 to 3.95), O 0.00 to 0.18 (0.00 to 0.18). Orbital moments aren't counted.", "In r²SCAN+U the coupling raises the formation energy by 0.056 eV per atom, to −1.536."], "on_the_method": {"caveats": ["By our own fit to the orders' energies, the couplings compete. So a non-collinear order, which this search leaves out, may be lower."]}}, "run_times": {"this_calculation": ["The learned potential PET-OMat, first guess at the structure, which DFT may not use (30 atoms): 10 s on 4 vCPUs (AMD EPYC).", "r²SCAN+U single point, 47 runs: from 11 s (30 atoms, 16 k-points, spin-polarised, light settings) to 89 s (60 atoms, 8 k-points, spin-polarised, light settings) on 4 vCPUs, summing to 26 min.", "r²SCAN+U single point, 6 runs (spin-polarised): from 9 s (60 atoms, 8 k-points, light settings) to 72 s (60 atoms, 54 k-points) on 16 vCPUs, summing to 2.2 min.", "r²SCAN+U relaxation, 4 runs (spin-polarised): from 14 s (30 atoms, 16 k-points, 6 steps) to 45 s (60 atoms, 54 k-points, 2 steps) on 16 vCPUs (AMD EPYC), summing to 1.8 min.", "r²SCAN+U relaxation (60 atoms, 16 k-points, spin-polarised, 7 steps): 4.2 min on 4 vCPUs (AMD EPYC 9R45).", "r²SCAN+U single point with band energies, 2 runs (60 atoms, 54 k-points, spin-polarised): 1.7 min (bands at 26 k-points) and 5.0 min (bands at 40 k-points) on 16 vCPUs.", "r²SCAN+U+SOC single point with band energies (60 atoms, 8 k-points, bands at 10 k-points): 12 min on 32 vCPUs (AMD EPYC).", "Together these used 11 vCPU-hours."]}}